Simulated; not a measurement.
{"material": "amorphous SiO₂/largely crystalline HfO₂ with an oxide layer of 50% Mg and 50% Nb, at 10.9×10¹⁴ cations/cm²", "family": "thinner and thicker dipole layers between amorphous silica and largely crystalline hafnia", "design": {"dopant": "Mg", "codopant": "Nb", "share": 50, "cations": 12}, "added_cations_1e14_per_cm2": {"Mg": 5.44, "Nb": 5.44}, "method": "Learned potentials made this structure. NEP89 quenched the two films, and PET-MAD relaxed them, and then, with every mass set to 25 u, melted the middle of the stack at 5000 K, held it at 3200 K for 4.5 ps, cooled it to 1400 K in 9 ps and then to 100 K, and relaxed it. r²SCAN at 500 eV (PAW, Γ point, dipole correction) then relaxed it for up to 12 steps, towards 0.12 eV/Å. Atoms tagged 0 stayed where the potentials put them, and those tagged 2 moved as one body. The undoped stacks' and crystalline oxides' values were calculated beforehand in the DFT code, with the same PAW files. A threshold shift is the vacuum step of a blank, which is the same stack with a layer of HfO₂, less this stack's. The blank's layer has as many cations as this one. What HSE06 adds to the blank is taken from a blank with eight. No cell was tested for whether bonds still join the silica to the hafnia.", "check_against_measurements": "At this dose the method failed its check. With La, Al and Y, mean shifts from the blank were 0.37 V off, where predicting no shift gives 0.29, though the three came out in the measured order. From the stack with no layer, which wasn't the check's zero, they were 0.20 V off. The measured values were interpolated or scaled from other doses, and the other elements and quantities are unchecked at this one. Measured with Mg alone, in other stacks: −0.2 V (Ritzenthaler et al., ICICDT 2015) and −0.5 V (Sato et al., VLSI Symposium 2008), both at unknown doses. No measured shift was compared for Nb.", "limits": "There is no silicon channel, gate metal or fixed charge, and the layer was put at the interface by hand. The potentials have no explicit long-range electrostatics. PET-MAD's energies favour large dipoles more than r²SCAN's do, so it probably exaggerates differences between layers. The slab's free faces can set its gap. The melt's height is fixed by an assumed volume for each oxide, which the added thickness mostly repeats.", "note": "This is one small glass. Its step scatters from glass to glass by 0.6 to 1.2 V, depending on the layer, so only the mean of many is a prediction. A state's shares are as the DFT code divides it among the atoms, and another division would give other shares.", "zero_of_the_shifts": "The blank only adds HfO₂ to HfO₂, which should shift nothing, yet its vacuum step lies 0.41 ± 0.05 V from that of the stack with no layer, for an unknown cause. So the zero of these shifts is unsure by about that much, and those from the blank were mostly more negative than the measured ones. This layer's mean shift is negative from the blank and positive from the stack with no layer, so the calculation doesn't show which way it moves a threshold.", "threshold_shift_of_all_cells_V": {"mean": -0.16, "standard_error": 0.075, "cells": 128, "mean_from_the_stack_with_no_layer": 0.25}, "r2SCAN": {"vacuum_step_hafnia_less_silica_eV": -0.809, "slab_gap_eV": 3.277, "highest_filled_state_shares": {"O": 0.95, "Si": 0.0, "Hf": 0.05, "Mg": 0.0, "Nb": 0.0}, "lowest_empty_state_shares": {"O": 0.31, "Si": 0.01, "Hf": 0.01, "Mg": 0.01, "Nb": 0.66}, "threshold_shift_V": -1.022, "largest_force_left_eV_per_angstrom": 0.094, "dopants": {"Mg": {"effective_coordination_number": 4.06, "oxygen_bond_angstrom": 1.998, "share_of_its_oxygens_on_Si": 0.45, "share_of_its_oxygens_on_Hf": 0.3}, "Nb": {"effective_coordination_number": 4.44, "oxygen_bond_angstrom": 1.901, "share_of_its_oxygens_on_Si": 0.29, "share_of_its_oxygens_on_Hf": 0.42}}, "Si_O_Si_bridges": 41, "oxygens_on_one_Si": 14, "O_O_bonds": 0}, "structure_from_the_learned_potentials": {"cell_angstrom": [10.5, 10.5, 30.0], "elements": "O Si O Si O O O Si Si Si Si O O O O O O O Si O O O O O O O O Si Si O O O Si Si Si Si O O O O O Si O Si Si O O Si O O O Si Si Si O O Si O O O O O O O O O O Si Si O O Si O O O Hf Hf O O O O Hf Hf O O Hf O O O Hf Hf O Hf O O O O O O Hf Hf Hf O Hf Hf O O O O O O O O O Hf Hf Hf O O O O Hf Hf O O O Hf O O Hf O Hf Hf O Hf O O O O Hf O O O O Mg Mg Mg O O Nb O O O Mg Mg O O Nb O O O O O O O Nb O O Nb O O O Mg O O Nb Nb", "tags": "000111001000100001110011001000101100001100001110000111111100111110111110122111221122221221111121112222111211111111122221222222111121212122122222111111111111111111111111111111111", "positions_angstrom": [[5.39, 8.342, 5.714], [2.246, 3.444, 5.798], [2.34, 6.485, 7.782], [3.632, 8.937, 10.767], [9.063, 5.256, 10.622], [7.724, 5.282, 15.048], [1.194, 2.421, 5.08], [0.856, 8.887, 6.296], [7.657, 4.598, 9.952], [4.861, 2.137, 6.412], [2.404, 6.354, 6.152], [0.125, 1.775, 7.405], [9.428, 9.802, 10.527], [1.341, 10.381, 5.858], [5.27, 7.155, 8.029], [6.27, 3.005, 6.424], [5.158, 4.375, 8.272], [3.128, 3.861, 9.737], [2.664, 3.991, 11.322], [5.99, 3.658, 13.772], [3.773, 2.955, 5.505], [7.704, 4.504, 8.308], [1.254, 0.063, 11.544], [0.661, 2.168, 19.17], [3.962, 6.274, 5.784], [1.108, 8.76, 7.894], [2.546, 8.135, 9.873], [6.443, 4.4, 7.277], [5.823, 9.786, 6.327], [7.312, 9.922, 5.738], [7.198, 0.565, 9.981], [1.628, 7.661, 5.558], [5.852, 2.055, 13.721], [6.653, 1.868, 10.773], [0.986, 2.712, 8.385], [5.941, 8.342, 8.885], [6.418, 5.698, 6.285], [5.719, 9.681, 7.956], [3.524, 0.063, 10.582], [3.536, 8.334, 12.248], [4.353, 1.982, 7.963], [0.433, 1.247, 5.902], [5.031, 0.62, 5.854], [8.786, 10.09, 6.291], [2.26, 1.098, 10.823], [5.106, 8.381, 10.285], [9.623, 6.695, 16.083], [1.553, 7.498, 8.795], [9.752, 8.802, 6.028], [9.444, 0.815, 5.439], [1.853, 4.984, 5.462], [2.332, 7.328, 16.091], [0.127, 5.105, 10.12], [6.262, 5.13, 14.371], [2.558, 2.393, 11.764], [3.632, 4.92, 12.128], [10.194, 10.188, 11.926], [5.256, 2.482, 10.249], [0.121, 3.906, 9.032], [8.699, 10.322, 7.906], [7.506, 8.46, 9.328], [6.138, 6.228, 13.214], [6.598, 5.605, 10.625], [0.437, 6.589, 9.528], [1.598, 1.655, 9.459], [2.088, 3.343, 7.396], [1.147, 4.659, 11.28], [8.242, 9.95, 9.423], [4.424, 3.178, 9.062], [7.702, 3.088, 10.56], [9.568, 0.815, 12.836], [5.295, 6.881, 6.427], [0.832, 4.072, 17.528], [7.752, 0.526, 24.916], [7.424, 9.276, 23.103], [4.763, 5.782, 20.818], [5.029, 9.119, 17.258], [8.923, 6.266, 18.594], [10.193, 0.531, 24.865], [4.895, 9.283, 22.906], [0.808, 3.918, 21.221], [1.992, 3.942, 19.519], [1.061, 4.026, 23.391], [2.501, 4.025, 24.918], [4.942, 7.531, 24.865], [8.898, 5.776, 24.491], [3.58, 5.042, 18.409], [7.752, 4.026, 24.92], [2.174, 2.276, 23.104], [9.889, 2.246, 20.806], [7.222, 3.836, 19.532], [8.501, 2.189, 19.261], [7.352, 0.526, 19.636], [6.28, 5.742, 19.493], [2.502, 0.525, 24.918], [4.336, 1.597, 14.067], [6.422, 9.319, 15.663], [8.821, 4.201, 20.74], [7.424, 2.278, 23.104], [3.646, 5.776, 24.492], [3.647, 9.275, 24.491], [6.311, 4.028, 23.393], [8.783, 7.429, 20.981], [10.066, 5.872, 20.824], [7.367, 7.57, 19.551], [2.174, 9.276, 23.103], [3.526, 9.496, 18.819], [6.067, 7.604, 21.255], [6.745, 7.352, 17.404], [8.788, 0.53, 21.12], [3.512, 4.175, 20.904], [6.027, 3.942, 21.282], [3.178, 2.276, 19.292], [8.49, 9.306, 19.308], [4.575, 2.26, 20.795], [1.061, 0.526, 23.392], [8.898, 2.277, 24.493], [10.193, 4.032, 24.862], [10.147, 2.283, 22.907], [0.778, 7.592, 21.302], [7.752, 7.526, 24.917], [1.062, 7.526, 23.39], [8.897, 9.276, 24.492], [2.502, 7.525, 24.916], [10.146, 9.286, 22.906], [10.145, 5.785, 22.906], [4.608, 9.214, 20.722], [0.819, 0.617, 21.225], [3.838, 7.87, 16.283], [9.97, 9.282, 20.792], [2.174, 5.775, 23.103], [2.104, 0.458, 19.438], [6.311, 7.526, 23.392], [1.807, 0.921, 17.28], [6.311, 0.526, 23.391], [3.606, 7.402, 20.5], [7.424, 5.776, 23.105], [10.193, 7.531, 24.862], [3.499, 0.42, 20.978], [3.647, 2.275, 24.493], [4.896, 2.282, 22.909], [4.942, 4.03, 24.864], [4.943, 0.528, 24.864], [4.895, 5.785, 22.908], [0.011, 0.945, 14.496], [0.252, 6.012, 17.656], [2.062, 9.048, 13.277], [4.196, 0.197, 16.408], [6.373, 1.476, 12.308], [3.027, 1.227, 15.442], [8.922, 7.043, 13.381], [7.455, 4.305, 17.543], [9.457, 1.42, 16.275], [7.781, 6.261, 12.073], [4.779, 6.393, 11.829], [6.025, 0.443, 21.213], [3.618, 3.001, 16.287], [3.784, 4.754, 16.606], [1.539, 7.447, 17.454], [1.23, 2.391, 15.325], [5.333, 5.351, 15.717], [0.828, 9.38, 19.345], [7.047, 0.455, 17.561], [1.056, 5.815, 19.468], [1.914, 0.108, 14.447], [7.646, 0.146, 15.889], [0.108, 8.891, 12.863], [9.204, 9.52, 15.199], [9.924, 7.904, 14.561], [5.97, 9.152, 19.176], [5.965, 2.235, 19.357], [1.46, 7.857, 14.797], [1.949, 7.71, 19.417], [2.455, 5.707, 15.717], [6.904, 1.473, 14.821], [0.46, 2.254, 17.058], [7.858, 5.962, 16.862]]}, "structure_after_r2SCAN": {"cell_angstrom": [10.5, 10.5, 30.0], "elements": "O Si O Si O O O Si Si Si Si O O O O O O O Si O O O O O O O O Si Si O O O Si Si Si Si O O O O O Si O Si Si O O Si O O O Si Si Si O O Si O O O O O O O O O O Si Si O O Si O O O Hf Hf O O O O Hf Hf O O Hf O O O Hf Hf O Hf O O O O O O Hf Hf Hf O Hf Hf O O O O O O O O O Hf Hf Hf O O O O Hf Hf O O O Hf O O Hf O Hf Hf O Hf O O O O Hf O O O O Mg Mg Mg O O Nb O O O Mg Mg O O Nb O O O O O O O Nb O O Nb O O O Mg O O Nb Nb", "tags": "000111001000100001110011001000101100001100001110000111111100111110111110122111221122221221111121112222111211111111122221222222111121212122122222111111111111111111111111111111111", "positions_angstrom": [[5.39, 8.342, 5.714], [2.246, 3.444, 5.798], [2.34, 6.485, 7.782], [3.636, 8.928, 10.768], [9.056, 5.255, 10.609], [7.789, 5.125, 14.94], [1.194, 2.421, 5.08], [0.856, 8.887, 6.296], [7.657, 4.583, 9.952], [4.861, 2.137, 6.412], [2.404, 6.354, 6.152], [0.125, 1.775, 7.405], [9.437, 9.705, 10.509], [1.341, 10.381, 5.858], [5.27, 7.155, 8.029], [6.27, 3.005, 6.424], [5.158, 4.375, 8.272], [3.152, 3.853, 9.768], [2.646, 3.98, 11.34], [5.958, 3.578, 13.715], [3.773, 2.955, 5.505], [7.704, 4.504, 8.308], [1.198, 0.069, 11.52], [0.72, 1.954, 19.116], [3.962, 6.274, 5.784], [1.108, 8.76, 7.894], [2.545, 8.13, 9.879], [6.443, 4.4, 7.277], [5.823, 9.786, 6.327], [7.312, 9.922, 5.738], [7.237, 0.551, 9.974], [1.628, 7.661, 5.558], [5.861, 1.968, 13.705], [6.683, 1.848, 10.765], [0.986, 2.712, 8.385], [5.941, 8.342, 8.885], [6.418, 5.698, 6.285], [5.719, 9.681, 7.956], [3.498, 0.05, 10.632], [3.572, 8.256, 12.231], [4.353, 1.982, 7.963], [0.433, 1.247, 5.902], [5.031, 0.62, 5.854], [8.786, 10.09, 6.291], [2.227, 1.088, 10.834], [5.113, 8.42, 10.275], [9.632, 6.516, 16.008], [1.553, 7.498, 8.795], [9.752, 8.802, 6.028], [9.444, 0.815, 5.439], [1.853, 4.984, 5.462], [2.382, 7.181, 16.085], [0.117, 5.107, 10.117], [6.289, 5.024, 14.336], [2.512, 2.386, 11.773], [3.585, 4.899, 12.19], [10.196, 10.053, 11.924], [5.291, 2.467, 10.233], [0.121, 3.906, 9.032], [8.699, 10.322, 7.906], [7.506, 8.439, 9.312], [6.113, 6.169, 13.229], [6.578, 5.573, 10.61], [0.433, 6.589, 9.518], [1.614, 1.656, 9.449], [2.088, 3.343, 7.396], [1.137, 4.664, 11.276], [8.256, 9.919, 9.419], [4.437, 3.173, 9.07], [7.731, 3.073, 10.563], [9.501, 0.609, 12.876], [5.295, 6.881, 6.427], [0.822, 3.866, 17.462], [7.806, 0.288, 24.856], [7.478, 9.038, 23.043], [4.824, 5.561, 20.757], [5.151, 8.985, 17.203], [8.917, 6.038, 18.464], [10.247, 0.293, 24.806], [4.95, 9.044, 22.847], [0.865, 3.684, 21.17], [2.048, 3.722, 19.484], [1.116, 3.788, 23.332], [2.555, 3.786, 24.858], [4.997, 7.292, 24.805], [8.952, 5.538, 24.432], [3.603, 4.877, 18.378], [7.806, 3.788, 24.86], [2.229, 2.038, 23.044], [9.936, 2.003, 20.742], [7.277, 3.6, 19.438], [8.556, 1.941, 19.168], [7.403, 0.281, 19.567], [6.321, 5.511, 19.4], [2.556, 0.287, 24.858], [4.348, 1.492, 14.032], [6.436, 9.171, 15.436], [8.88, 3.962, 20.64], [7.478, 2.039, 23.045], [3.701, 5.537, 24.433], [3.702, 9.036, 24.432], [6.366, 3.789, 23.333], [8.84, 7.177, 20.891], [10.116, 5.626, 20.787], [7.412, 7.345, 19.48], [2.228, 9.038, 23.044], [3.626, 9.329, 18.762], [6.124, 7.357, 21.192], [6.774, 7.221, 17.322], [8.83, 0.299, 21.053], [3.564, 3.96, 20.853], [6.09, 3.714, 21.202], [3.237, 2.063, 19.25], [8.558, 9.07, 19.25], [4.64, 2.033, 20.737], [1.115, 0.288, 23.332], [8.952, 2.038, 24.434], [10.247, 3.793, 24.802], [10.201, 2.045, 22.848], [0.837, 7.35, 21.238], [7.807, 7.288, 24.857], [1.116, 7.288, 23.33], [8.952, 9.038, 24.432], [2.556, 7.286, 24.856], [10.2, 9.047, 22.846], [10.2, 5.547, 22.847], [4.656, 8.993, 20.671], [0.864, 0.393, 21.16], [3.882, 7.742, 16.269], [10.03, 9.052, 20.729], [2.228, 5.536, 23.043], [2.176, 0.236, 19.376], [6.366, 7.288, 23.332], [1.859, 0.744, 17.228], [6.365, 0.287, 23.331], [3.66, 7.18, 20.441], [7.479, 5.537, 23.046], [10.247, 7.293, 24.803], [3.545, 0.2, 20.94], [3.701, 2.037, 24.434], [4.951, 2.043, 22.849], [4.996, 3.792, 24.805], [4.997, 0.289, 24.804], [4.95, 5.546, 22.848], [0.056, 0.794, 14.463], [0.262, 5.806, 17.578], [2.099, 8.873, 13.312], [4.259, 0.04, 16.355], [6.394, 1.418, 12.285], [3.067, 1.078, 15.429], [8.897, 6.985, 13.33], [7.454, 4.085, 17.444], [9.464, 1.217, 16.225], [7.719, 6.265, 12.049], [4.674, 6.416, 11.945], [6.079, 0.221, 21.147], [3.634, 2.867, 16.259], [3.856, 4.609, 16.584], [1.561, 7.252, 17.433], [1.249, 2.215, 15.308], [5.439, 5.244, 15.736], [0.904, 9.153, 19.304], [7.005, 0.094, 17.478], [1.069, 5.574, 19.397], [1.967, -0.036, 14.41], [7.645, -0.032, 15.77], [0.182, 8.743, 12.808], [9.227, 9.331, 15.173], [9.95, 7.736, 14.536], [6.035, 8.927, 19.15], [6.018, 2.004, 19.278], [1.494, 7.706, 14.8], [1.973, 7.452, 19.4], [2.524, 5.561, 15.699], [6.905, 1.402, 14.817], [0.461, 2.058, 17.029], [7.83, 5.759, 16.782]]}, "run_times": ["melt and quench of 2 cells with the learned potential PET-MAD, 64 runs (177 atoms): 2,523 to 6,088 s each on 4 vCPUs (AMD EPYC, Intel Xeon).", "r²SCAN relaxation, 128 runs (177 atoms): 108 to 919 s each on 16 vCPUs (AMD EPYC, Intel Xeon).", "HSE06 single point, 4 runs (177 atoms): 481 to 632 s each on 16 vCPUs (AMD EPYC)."]}